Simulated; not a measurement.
{"formula": "Zn(H2PO2)2", "space_group": "Pmma", "property": "lattice thermal conductivity", "of": {"temperature_K": 600}, "method": {"name": "the phonons' Boltzmann equation with three-phonon, four-phonon and isotope scattering, and wave-like tunnelling between branches, on forces from r²SCAN+rVV10", "program": "The DFT code, phono3py 4.13 and FourPhonon 1.3, with our own scripts for the force constants", "known_error": "In our tests near 300 K, some in PBEsol, crystals that were too anharmonic for this method or had imaginary modes came out at 0.3 to 4 times the measured value."}, "notes": ["The crystal is taken as perfectly ordered, and any mixing of its elements on one kind of site, as in a solid solution, would usually lower the conductivity, and greatly if their masses differ widely.", "An element's sites are numbered in the order in which the structure lists them.", "Wavevectors q are in the reciprocal axes of the conventional cell.", "The remaining notes are on the crystal's structure and ground state.", "The gap in r²SCAN+rVV10 is typically 20 to 30% too narrow, by our tests."], "caution": "Some of these results are doubtful; see the notes after them.", "structure": {"cell": {"a": 6.372, "b": 5.358, "c": 7.234}, "sites": [["Zn", "2a", 0, 0, 0], ["H", "4j", 0.0736, 0.5, 0.2624], ["H", "4k", 0.25, 0.2074, 0.5], ["P", "2e", 0.25, 0, 0.6196], ["P", "2f", 0.25, 0.5, 0.1456], ["O", "4i", 0.0461, 0, 0.7271], ["O", "4k", 0.25, 0.2612, 0.0318]], "relaxed_in": "r²SCAN+rVV10", "starting_structure": "a calculated one from the Materials Project"}, "values": {"conductivity_W_per_m_K": null}, "ground_state": {"method": "r²SCAN+rVV10", "program": "dft", "energy_above_hull_meV_per_atom": 47, "magnetic_order": "none"}, "notes_on_the_results": {"notes": ["The conductivity isn't settled, since the calculation gives its phonons a mean width of 44.9% of their frequencies, counting none as over 100%, which is too wide for the method, whose limit is 8%. That width may be the method's error, since the crystal has stiff bonds, with phonons up to 2458 cm⁻¹, and where such bonds swing, as in a molecular ion, this method can overstate four-phonon scattering. Without four-phonon scattering, whose calculated rates are unsure once they are so high, the mean width would be 6.5%. The fitted force constants give no imaginary phonon.", "Much of the heat would pass by tunnelling between modes, which this method overestimates in a crystal of weakly bound layers, chains or molecules. The solution itself came to 1.85 W/(m K), as a mean over directions. That and the figures below may be far off, and count as no values. In our tests, crystals that were too anharmonic mostly came out at 0.4 to 0.9 times their measured conductivities, but CuI at 4 times. The force constants were fitted to the forces in 64 randomly displaced supercells, with Born charges found by perturbation theory with r²SCAN.", "By direction, the solution came to 1.76 W/(m K) along a, 2.03 along b and 1.75 along c. The lowest isn't settled, since much of it is tunnelling between modes, which this method overestimates across weakly bound layers or chains.", "The heat capacity is 2.73 MJ/(m³ K). In displacements as large as classical thermal motion's, the cubic forces are 21% of the harmonic ones. The strongest bonds set that figure, which says little of a loosely held atom. Over all the modes, most of which carry little heat, the phonons' widths are on average 44.9% of their frequencies, and would be 6.5% without four-phonon scattering. Four-phonon collisions make 58% of the scattering of those that carry the heat.", "Half of the heat is carried by phonons below 49 cm⁻¹, and nine tenths below 269, in a spectrum that reaches 2458 and whose widest gap runs from 1199 to 2425. Half is carried by free paths of over 1.8 nm, in modes that hold 0.43% of the heat capacity. Half is carried by phonons that are faster than 2.7 km/s, and half by those that live longer than 0.72 ps. These medians follow whichever modes still carry the heat, so more scattering can raise them.", "By frequency, in steps of 50 cm⁻¹ from zero, the shares of the heat are 53, 24, 4, 4, 4, 5, 1, 0, 0 and 1%, with 4% above 500. By branch, counted from the lowest at each wavevector, the first 6 carry 10, 30, 31, 3, 1 and 2%, and the other 60 together 22%.", "These are the 8 modes with the largest shares of the heat on this mesh of 315 wavevectors, each with its number of equivalent wavevectors, its frequency, speed and lifetime, and their joint share: branch 3 at q = (1/7, 0, 0), ×2, 38 cm⁻¹, 5.0 km/s, 4.0 ps, 10.5%; branch 3 at q = (1/7, 0, 1/5), ×4, 54 cm⁻¹, 4.1 km/s, 1.4 ps, 4.9%; branch 2 at q = (0, 0, 1/5), ×2, 30 cm⁻¹, 2.9 km/s, 3.9 ps, 4.8%; branch 3 at q = (0, 1/9, 1/5), ×4, 43 cm⁻¹, 4.4 km/s, 1.0 ps, 4.3%; branch 2 at q = (1/7, 0, 0), ×2, 24 cm⁻¹, 3.1 km/s, 4.0 ps, 4.2%; branch 3 at q = (0, 0, 1/5), ×2, 33 cm⁻¹, 3.1 km/s, 2.3 ps, 3.0%; branch 3 at q = (1/7, 1/9, 0), ×4, 49 cm⁻¹, 4.3 km/s, 0.84 ps, 2.9%; branch 2 at q = (0, 1/9, 0), ×2, 13 cm⁻¹, 1.9 km/s, 8.1 ps, 2.7%. The modes nearest Γ also stand for the longer waves that the mesh misses, so their shares, and those of the lowest frequencies, depend on the mesh. The four-phonon rates are sampled at random, so the lifetime and share of a mode that is scattered mostly that way can be far off.", "It would be 39% higher without four-phonon scattering, the same with one isotope of each element, and the same by relaxation times. Tunnelling between modes gives 91% of it, or 1.7 W/(m K), which is left out of the shares of the heat above. In grains of 100 nm, whose walls scatter every phonon, it is 1.84 W/(m K), or 99% as much. That includes 1.7 W/(m K) of tunnelling, which was calculated again with the walls' scattering added to the modes' widths. Of the heat in those grains, tunnelling aside, half is carried below 49 cm⁻¹ and nine tenths below 270, and the lowest three branches carry 70%. Tunnelling isn't calculated again for the mean values without four-phonon scattering and with one isotope of each element, but is held at 1.7 W/(m K).", "By the fitted force constants, the lowest optical mode at Γ is 67 cm⁻¹, with 89% of its kinetic energy on O (61% on O1 and 28% on O2); and the lowest mode of the waves that double the cell, at q = (0, 0, 1/2), is 20 cm⁻¹, moving the atoms mostly along b, with 43% of its kinetic energy on Zn, 36% on O (18% on O1 and 17% on O2) and 19% on P (17% on P2). Under 40 cm⁻¹ the fit can be off by tens of cm⁻¹, and can hide a weak instability. A mode can be low because its atoms are heavy, so these shares needn't show which atom is held most loosely.", "At 600 K its phonons are strongly damped. Heat then also shifts their frequencies, which is left out, and can change the value by a third or more. The widths and the four-phonon share may be too high, and the conductivity too low, since the crystal has stiff bonds, with phonons up to 2458 cm⁻¹, and where such bonds swing, as in a molecular ion, this method can overstate four-phonon scattering. Hydrogen's zero-point motion is large, and its effect on the force constants is left out. In our test, r²SCAN gave LiH 1.5 times its measured conductivity, and NaH 3 times a pressed pellet's.", "In its harmonic spectrum, by frozen waves, a mode at Γ or on the zone's boundary is too soft, beside the calculation's noise, to be sure of its frequency or that it's real."]}, "run_times": {"this_property": ["Drawing of randomly displaced supercells: 2 s on 4 vCPUs (AMD EPYC).", "r²SCAN+rVV10 single point, 68 runs: from 5 s (88 atoms, 4 k-points) to 14 s (88 atoms, 2×2×2 k-mesh) on 16 vCPUs, summing to 10 min.", "r²SCAN DFPT permittivity and Born charges with their ground state (22 atoms, 48 k-points, further k-points of its own for the field's response): 16 s on 16 vCPUs (AMD EPYC).", "phono3py and FourPhonon, phonon Boltzmann transport with three-phonon scattering and randomly sampled four-phonon processes, after a fit of force constants to given forces (22 atoms, 315 three-phonon q-points): 2.5 min on 16 vCPUs (AMD EPYC).", "Together these used 3.5 vCPU-hours."]}}